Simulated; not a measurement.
{"series": "Ions by the loss of F from GeMeₙF, in the gas", "what_changes": "the number of Me ligands, n", "about": "These values are gathered from the members' own records, and the series may have further members that aren't given here. A pair of members is compared in the methods that have both. The methods disagree on it if two put it in opposite orders, each by more than any stated margin, and it's otherwise too close to tell if one is within that margin. Signs are counted likewise. A percentage is null where the mean size is within the margin. Agreement between methods doesn't show that they're right.", "quantities": [{"quantity": "the threshold at 0 K of dissociative attachment, with the electron on what is lost, in eV", "methods_and_checks": ["A threshold is the least energy that an electron has to bring for the parts at rest, with no barrier or resonance calculated, and a negative one means that the step gives out energy. Single points in PySCF, in a triple-zeta basis with diffuse functions (quadruple zeta for CCSD(T)), on ωB97X-D3(BJ) structures, with a shared spin–orbit shift and, unless the value is vertical, zero-point energy. A member may never have been made. Each ion has the lowest form that any start reached. Other isomers weren't searched for, and may lie lower. Thresholds of attachment aren't checked against measurements."], "members": [{"member": "e⁻ + GeF → Ge + F⁻", "note": "One determinant may give only part of the spin–orbit lowering of the free Ge, so thresholds that produce it may be too high.", "ωB97M-V": 1.94, "PBE0-D3(BJ)": 1.96, "r²SCAN-D4": 2.04, "B2GP-PLYP-D3(BJ)": 1.91, "CCSD(T)": 1.89}, {"member": "e⁻ + GeMeF → GeMe + F⁻", "ωB97M-V": 2.12, "PBE0-D3(BJ)": 2.09, "r²SCAN-D4": 2.15, "B2GP-PLYP-D3(BJ)": 2.08, "CCSD(T)": 2.12}, {"member": "e⁻ + GeMe2F → GeMe2 + F⁻", "note": "GeMe2 keeps 1 imaginary mode, of up to 65i cm⁻¹, which pushing the atoms that way didn't remove.", "ωB97M-V": 0.97, "PBE0-D3(BJ)": 1.13, "r²SCAN-D4": 1.27, "B2GP-PLYP-D3(BJ)": 1.02, "CCSD(T)": 1.01}, {"member": "e⁻ + GeMe3F → GeMe3 + F⁻", "ωB97M-V": 2.43, "PBE0-D3(BJ)": 2.38, "r²SCAN-D4": 2.41, "B2GP-PLYP-D3(BJ)": 2.41, "CCSD(T)": 2.49}], "agreement": {"margin": 0.05, "all methods": {"on_each_member's_sign": {"agree": 4, "disagree": 0}, "on_each_pair's_order": {"agree": 6, "disagree": 0}}, "PBE0-D3(BJ) against ωB97M-V": {"on_each_member's_sign": {"agree": 4, "disagree": 0}, "on_each_pair's_order": {"agree": 6, "disagree": 0}, "mean_difference": 0.025, "mean_absolute_difference_as_percent_of_the_mean_size": 3.5, "mean_absolute_difference_in_changes_between_members_as_percent_of_their_mean_size": 14.9}, "r²SCAN-D4 against ωB97M-V": {"on_each_member's_sign": {"agree": 4, "disagree": 0}, "on_each_pair's_order": {"agree": 6, "disagree": 0}, "mean_difference": 0.102, "mean_absolute_difference_as_percent_of_the_mean_size": 6.0, "mean_absolute_difference_in_changes_between_members_as_percent_of_their_mean_size": 22.6}, "B2GP-PLYP-D3(BJ) against ωB97M-V": {"on_each_member's_sign": {"agree": 4, "disagree": 0}, "on_each_pair's_order": {"agree": 6, "disagree": 0}, "mean_difference": -0.01, "mean_absolute_difference_as_percent_of_the_mean_size": 1.9, "mean_absolute_difference_in_changes_between_members_as_percent_of_their_mean_size": 6.1}, "CCSD(T) against ωB97M-V": {"on_each_member's_sign": {"agree": 4, "disagree": 0}, "on_each_pair's_order": {"agree": 6, "disagree": 0}, "mean_difference": 0.0125, "mean_absolute_difference_as_percent_of_the_mean_size": 2.0, "mean_absolute_difference_in_changes_between_members_as_percent_of_their_mean_size": 8.1}}}, {"quantity": "the threshold at 0 K of dissociative ionisation, in eV", "methods_and_checks": ["A threshold is the least energy that an electron has to bring for the parts at rest, with no barrier or resonance calculated, and a negative one means that the step gives out energy. Single points in PySCF, in a triple-zeta basis with diffuse functions (quadruple zeta for CCSD(T)), on ωB97X-D3(BJ) structures, with a shared spin–orbit shift and, unless the value is vertical, zero-point energy. A member may never have been made. Each ion has the lowest form that any start reached. Other isomers weren't searched for, and may lie lower. The check that follows covers only the members that are marked as within it. On 16 measured thresholds of dissociative ionisation (of halomethanes, three hydrides and three carbonyls), ωB97M-V is off by a mean of 0.25 eV (2.1%), which passes the limit of 3% that was set beforehand, as do its trends."], "members": [{"member": "e⁻ + GeF → Ge⁺ + F + 2 e⁻", "ωB97M-V": 12.93, "PBE0-D3(BJ)": 13.0, "r²SCAN-D4": 13.28, "B2GP-PLYP-D3(BJ)": 12.98, "CCSD(T)": 13.03}, {"member": "e⁻ + GeMeF → GeMe⁺ + F + 2 e⁻", "ωB97M-V": 12.35, "PBE0-D3(BJ)": 12.33, "r²SCAN-D4": 12.56, "B2GP-PLYP-D3(BJ)": 12.39, "CCSD(T)": 12.47}, {"member": "e⁻ + GeMe2F → GeMe2⁺ + F + 2 e⁻", "ωB97M-V": 12.14, "PBE0-D3(BJ)": 12.08, "r²SCAN-D4": 12.28, "B2GP-PLYP-D3(BJ)": 12.18, "CCSD(T)": 12.31}, {"member": "e⁻ + GeMe3F → GeMe3⁺ + F + 2 e⁻", "ωB97M-V": 12.0, "PBE0-D3(BJ)": 11.87, "r²SCAN-D4": 12.06, "B2GP-PLYP-D3(BJ)": 12.01, "CCSD(T)": 12.16}], "agreement": {"margin": 0.05, "all methods": {"on_each_member's_sign": {"agree": 4, "disagree": 0}, "on_each_pair's_order": {"agree": 6, "disagree": 0}}, "PBE0-D3(BJ) against ωB97M-V": {"on_each_member's_sign": {"agree": 4, "disagree": 0}, "on_each_pair's_order": {"agree": 6, "disagree": 0}, "mean_difference": -0.035, "mean_absolute_difference_as_percent_of_the_mean_size": 0.6, "mean_absolute_difference_in_changes_between_members_as_percent_of_their_mean_size": 21.3}, "r²SCAN-D4 against ωB97M-V": {"on_each_member's_sign": {"agree": 4, "disagree": 0}, "on_each_pair's_order": {"agree": 6, "disagree": 0}, "mean_difference": 0.19, "mean_absolute_difference_as_percent_of_the_mean_size": 1.5, "mean_absolute_difference_in_changes_between_members_as_percent_of_their_mean_size": 31.3}, "B2GP-PLYP-D3(BJ) against ωB97M-V": {"on_each_member's_sign": {"agree": 4, "disagree": 0}, "on_each_pair's_order": {"agree": 6, "disagree": 0}, "mean_difference": 0.035, "mean_absolute_difference_as_percent_of_the_mean_size": 0.3, "mean_absolute_difference_in_changes_between_members_as_percent_of_their_mean_size": 4.0}, "CCSD(T) against ωB97M-V": {"on_each_member's_sign": {"agree": 4, "disagree": 0}, "on_each_pair's_order": {"agree": 6, "disagree": 0}, "mean_difference": 0.138, "mean_absolute_difference_as_percent_of_the_mean_size": 1.1, "mean_absolute_difference_in_changes_between_members_as_percent_of_their_mean_size": 8.3}}}, {"quantity": "the threshold at 0 K of dissociative attachment, with the electron on what remains, in eV", "methods_and_checks": ["A threshold is the least energy that an electron has to bring for the parts at rest, with no barrier or resonance calculated, and a negative one means that the step gives out energy. Single points in PySCF, in a triple-zeta basis with diffuse functions (quadruple zeta for CCSD(T)), on ωB97X-D3(BJ) structures, with a shared spin–orbit shift and, unless the value is vertical, zero-point energy. A member may never have been made. Each ion has the lowest form that any start reached. Other isomers weren't searched for, and may lie lower. Thresholds of attachment aren't checked against measurements."], "members": [{"member": "e⁻ + GeF → Ge⁻ + F", "ωB97M-V": 4.12, "PBE0-D3(BJ)": 3.86, "r²SCAN-D4": 3.89, "B2GP-PLYP-D3(BJ)": 4.1, "CCSD(T)": 3.96}, {"member": "e⁻ + GeMeF → GeMe⁻ + F", "ωB97M-V": 4.74, "PBE0-D3(BJ)": 4.46, "r²SCAN-D4": 4.47, "B2GP-PLYP-D3(BJ)": 4.69, "CCSD(T)": 4.63}, {"member": "e⁻ + GeMe2F → GeMe2⁻ + F", "ωB97M-V": 3.84, "PBE0-D3(BJ)": 3.77, "r²SCAN-D4": 3.86, "B2GP-PLYP-D3(BJ)": 3.88, "CCSD(T)": 3.81}, {"member": "e⁻ + GeMe3F → GeMe3⁻ + F", "ωB97M-V": 4.54, "PBE0-D3(BJ)": 4.5, "r²SCAN-D4": 4.56, "B2GP-PLYP-D3(BJ)": 4.6, "CCSD(T)": 4.57}], "agreement": {"margin": 0.05, "all methods": {"on_each_member's_sign": {"agree": 4, "disagree": 0}, "on_each_pair's_order": {"agree": 4, "disagree": 1, "too_close_to_tell": 1}}, "PBE0-D3(BJ) against ωB97M-V": {"on_each_member's_sign": {"agree": 4, "disagree": 0}, "on_each_pair's_order": {"agree": 5, "disagree": 0, "too_close_to_tell": 1}, "mean_difference": -0.163, "mean_absolute_difference_as_percent_of_the_mean_size": 3.8, "mean_absolute_difference_in_changes_between_members_as_percent_of_their_mean_size": 29.2}, "r²SCAN-D4 against ωB97M-V": {"on_each_member's_sign": {"agree": 4, "disagree": 0}, "on_each_pair's_order": {"agree": 4, "disagree": 1, "too_close_to_tell": 1}, "mean_difference": -0.115, "mean_absolute_difference_as_percent_of_the_mean_size": 3.1, "mean_absolute_difference_in_changes_between_members_as_percent_of_their_mean_size": 35.9}, "B2GP-PLYP-D3(BJ) against ωB97M-V": {"on_each_member's_sign": {"agree": 4, "disagree": 0}, "on_each_pair's_order": {"agree": 6, "disagree": 0}, "mean_difference": 0.0075, "mean_absolute_difference_as_percent_of_the_mean_size": 1.0, "mean_absolute_difference_in_changes_between_members_as_percent_of_their_mean_size": 12.5}, "CCSD(T) against ωB97M-V": {"on_each_member's_sign": {"agree": 4, "disagree": 0}, "on_each_pair's_order": {"agree": 6, "disagree": 0}, "mean_difference": -0.0675, "mean_absolute_difference_as_percent_of_the_mean_size": 1.9, "mean_absolute_difference_in_changes_between_members_as_percent_of_their_mean_size": 20.8}}}]}